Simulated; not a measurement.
{"formula": "Pb2PuO5", "space_group": "C2/m", "property": "magnetic ground state among collinear orders", "method": {"name": "r²SCAN+U (U = 1 eV on Pu)", "program": "dft", "known_error": "Our tests don't give its error for the magnetic order of a compound of Np or Pu, and it can choose the wrong order, or give one to a crystal that really has none."}, "notes": ["The moments are spins alone, and a site's is that within a sphere whose radius is about 0.4 of its atom's shortest bond.", "A label such as O2 counts that element's sites, in the structure's order.", "The values with spin–orbit coupling rest on a further run, with no atom moved and the spins started along c. All the others leave it out. A small change in an actinide's spin doesn't show that the coupling matters little.", "The moments on plutonium are the spins alone, without the orbital moment, which opposes the spin and is usually as large or larger. The real moments on plutonium, and their order, may be quite different, or they may vanish."], "caution": "Some of these results are doubtful; see the notes after them.", "structure": {"cell": {"a": 12.027, "b": 4.277, "c": 5.941, "beta": 117.11}, "sites": [["Pb", "4i", 0.3305, 0, 0.2861], ["Pu", "2a", 0, 0, 0], ["O", "2b", 0, 0.5, 0], ["O", "4i", 0.1267, 0, 0.3358], ["O", "4i", 0.158, 0, 0.9033]], "relaxed_in": "r²SCAN+U (U = 1 eV on Pu)", "starting_structure": "a calculated one from the Alexandria database"}, "values": {"magnetic_order": "antiferromagnetic", "kind_of_order_is_decided_in_this_method": true, "net_moment_μB_per_formula_unit": 0.0, "site_moments_μB": {"Pu": [1.88, -1.88], "O2": [0.12, -0.12], "O3": [0.03, -0.03]}, "with_spin_orbit": {"sizes_of_spin_moments_μB": {"Pu": 1.7}}, "without_it_on_the_same_k_points": {"sizes_of_spin_moments_μB": {"Pu": 1.88}}, "list_of_orders": [{"order": "the ground state's order (spins opposed in all of the Pu–Pu pairs at 4.28 Å, all at 5.94 Å and half at 6.38 Å)", "energy_meV_per_magnetic_atom": -11.5}, {"order": "spins opposed in all of the Pu–Pu pairs at 4.28 Å, none at 5.94 Å and half at 6.38 Å", "energy_meV_per_magnetic_atom": -11.5}, {"order": "parallel spins", "energy_meV_per_magnetic_atom": 0}, {"order": "spins opposed in none of the Pu–Pu pairs at 4.28 Å, all at 5.94 Å and none at 6.38 Å", "energy_meV_per_magnetic_atom": 0.4}]}, "ground_state": {"method": "r²SCAN+U", "program": "dft", "energy_above_hull_meV_per_atom": 122}, "notes_on_the_results": {"notes": ["By their coarse meshes of k-points, the list's energies can be several meV off.", "Spins are opposed in all of the Pu–Pu pairs at 4.28 Å and in all at 5.94 Å. The spins form alternating (1 1 −1) layers, 3.5 Å apart. The pairs that O bridges at over 140° are Pu–O–Pu at 4.28 Å (180°), all opposed.", "This is the lowest state found from seven collinear starts. The list's distances and energies, per Pu, are from rougher runs with fewer k-points, on the structure relaxed from parallel spins. With the two compared states relaxed and with the full k-points, this state lies 11.7 meV per Pu below parallel spins. The list leaves out further states, from +0.4 up.", "The electrons with a U may settle in several states, and this is the lowest that a search found in this cell."]}}